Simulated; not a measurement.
{"step": "CH3OH* → CH3O* + H*", "face": "RuAl(100)", "about": "Part of a network of reactions for the thermal atomic layer deposition of RuAl on itself. The slab was cut from the crystal at rev-vdW-DF2's lattice (a = 2.993 Å), and is 8.8 Å thick, with its lowest 57% of atoms held and Al outermost. In rev-vdW-DF2 it had the lowest surface energy of 8 endings of 5 low-index faces that aren't polar, each in its smallest cell, at chemical potentials midway between those of the film's equilibria with its two neighbouring solids. In rev-vdW-DF2's tests of this slab with Cl, CO and an adatom, a finer k-mesh than the energies' moved an energy of adsorption by up to 0.02 eV (0.9%), a wider cell (where the site was the same) by 0.02 eV (0.9%), and more held layers by 0.02 eV (1.2%), where the percentages are of those energies' mean size.", "method": "Plane-wave PAW DFT in our DFT code. rev-vdW-DF2 made the structures and vibrations, from starts that learned potentials proposed, and r²SCAN+rVV10, optB88-vdW and RPBE are single points on those structures. optB88-vdW is close kin to rev-vdW-DF2, so their agreement shows little, and RPBE has no dispersion, so it binds large fragments too weakly. A star marks what is adsorbed. Each fragment is alone in its cell on a clean face, where a film that grows is crowded and rough. Energies are electronic, with no zero-point energy unless they say so. The slab is Al48Ru36, with its lowest 48 atoms held, in a cell of 1.07 nm² by 25 Å, with a dipole correction. Its k-mesh is 2×2 shifted for structures and 3×3 for energies, which are extrapolated from a Gaussian smearing of 0.2 eV. Each energy had a search for lower electronic states. rev-vdW-DF2's also tested for a magnet, and the other methods have spin only where it found one. Wavenumbers are with the slab held still, so by the reduced mass the stretch of a bond to one of its atoms is too low, by up to about half where that atom is much the lighter. Reactants and products are each at their lowest found, and apart, from runs that aren't among those timed here. Free molecules and solids were relaxed in rev-vdW-DF2 too, in cells and meshes of their own, and each method has one cutoff for them and the slab. Atoms count as bonded within 1.22 times the sum of their covalent radii plus 0.1 Å, and hollows of different stacking aren't told apart.", "search": "The learned potential PET-MAD began 18 scans and 40 guesses with the bonds half made, and refined the lowest, which it also tried at 24 other places. Another learned potential climbed from 32 copies of the lowest tops. DFT tried 3 of the lowest paths, and a lower one may exist. Moves between sites and conformers are taken to be faster than the step. One calculator jumped between all these structures, which is the likely cause of any warning on its trajectory's energy.", "known_errors": ["Against 15 barriers of small molecules on Ru, Rh, Ir and NiAl, derived from measurements (three are those of functionals that match molecular beams, one of them RPBE), the mean absolute error was 0.41 eV (46% of the mean size) in rev-vdW-DF2, 0.50 (55%) in r²SCAN+rVV10, 0.35 (39%) in optB88-vdW and 0.16 (18%) in RPBE. On average rev-vdW-DF2 put the 7 from the gas 0.56 eV (77%) too low, the 5 splittings on the surface 0.29 eV (31%) too low and the 3 recombinations 0.28 eV (22%) too high. In rev-vdW-DF2, 29 differences between them of over 0.2 eV (0.87 on average) were 58% off, and 86% had the right sign. So rev-vdW-DF2 missed our pass mark (0.2 eV and 25%, with differences under 50% off and 85% right in sign). RPBE met it. Trends between faces are barely tested. No measured case had a halogen, a precursor or a large ligand, or was on Mo or a silicide.", "A random 162 steps were searched again on PET-MAD alone, about three times as hard and from another seed. In rev-vdW-DF2 its top was over 0.1 eV lower (about 14% of a typical barrier) in 24, and that much higher in 11. Only 10 of the lower ones were converged saddles that lead to the products, and those were at most 0.5 eV lower.", "As a test of the program alone, VASP made r²SCAN+rVV10 single points on the same structures for 1099 steps of smaller fragments without spin. Its barriers differed from our DFT code's by a mean 0.004 eV (0.6% of their mean size), and by at most 0.03."], "outcome": "The top is a saddle that was converged on DFT's forces, with a negative curvature along its mode. DFT relaxations from its two sides gave the structures before and after it. Those could stop at 0.05 eV/Å, so either may be a shelf and no true minimum.", "top_above_the_reactants_eV": {"rev-vdW-DF2": 0.32, "r²SCAN+rVV10": 0.38, "optB88-vdW": 0.34, "RPBE": 0.42, "range": "0.10 eV, 27% of their mean size (0.06 eV without RPBE)"}, "top_above_the_free_molecule_eV": {"rev-vdW-DF2": -0.45, "r²SCAN+rVV10": -0.48, "optB88-vdW": -0.45, "RPBE": 0.12, "range": "0.60 eV, 160% of their mean size (0.03 eV without RPBE)", "signs": "differ, but only by RPBE's"}, "reaction_energy_eV": {"rev-vdW-DF2": -0.94, "r²SCAN+rVV10": -0.71, "optB88-vdW": -1.09, "RPBE": -0.91, "range": "0.38 eV, 42% of their mean size (0.38 eV without RPBE)", "signs": "agree"}, "rates": {"about": "By transition-state theory, at kT/h over the highest in free energy of the top and the two sides, with no tunnelling, diffusion or count of equivalent paths. Where two fragments meet, a constant is per site, and is to be multiplied by both coverages. The adsorbate's atoms vibrate harmonically on a rigid slab, with imaginary modes and those under 50 cm⁻¹ raised to that, which understates the entropy of what is loosely bound.", "°C": [200, 300, 400], "forward": {"rev-vdW-DF2_zero_point_change_to_the_top_eV": -0.18, "rev-vdW-DF2_prefactor_over_the_top_at_300_°C_per_s": "2.4e+12", "log10_rate_constant_per_s": {"rev-vdW-DF2": [10.9, 11.2, 11.4], "r²SCAN+rVV10": [10.3, 10.7, 11.0], "optB88-vdW": [10.6, 11.0, 11.2], "RPBE": [9.8, 10.3, 10.7], "range": [1.1, 0.9, 0.7], "range_without_RPBE": [0.6, 0.5, 0.4]}}, "backward": {"rev-vdW-DF2_zero_point_change_to_the_top_eV": -0.04, "rev-vdW-DF2_prefactor_over_the_top_at_300_°C_per_s": "1.1e+13", "log10_rate_constant_per_s": {"rev-vdW-DF2": [0.0, 2.3, 3.9], "r²SCAN+rVV10": [1.8, 3.8, 5.2], "optB88-vdW": [-1.8, 0.8, 2.6], "RPBE": [-0.7, 1.8, 3.5], "range": [3.6, 3.0, 2.6], "range_without_RPBE": [3.6, 3.0, 2.6]}}, "from_the_gas": {"about": "Of an ideal gas that is trapped at every collision, and then either leaves or takes this step, on 15 sites a nm².", "collisions_per_site_and_s_at_10_Pa": [14000.0, 13000.0, 12000.0], "log10_chance_per_collision": {"rev-vdW-DF2": [0.0, 0.0, -0.1], "r²SCAN+rVV10": [0.0, 0.0, -0.1], "optB88-vdW": [0.0, 0.0, -0.1], "RPBE": [-3.8, -3.7, -3.6], "range": [3.8, 3.7, 3.5], "range_without_RPBE": [0.0, 0.0, 0.0]}}}, "in_rev-vdW-DF2": {"apart": {"CH3OH*": "O to 1 Al", "CH3O*": "O to 2 Al", "H*": "H to 1 Al"}, "along_the_path": {"before": {"eV_against_the_top_on_the_structures_mesh": -0.31, "parting_O5–H6_Å": 0.99, "bonded": "O to 1 Al"}, "top": {"eV_against_the_top_on_the_structures_mesh": 0.0, "parting_O5–H6_Å": 1.25, "bonded": "O to 1 Al; H to 1 Al"}, "after": {"eV_against_the_top_on_the_structures_mesh": -1.08, "parting_O5–H6_Å": 2.57, "bonded": "O to 1 Al; H to 1 Ru"}}, "at_the_top": {"bonds_to_the_slab_Å": {"O5–Al(s)": [1.92], "H6–Al(s)": [2.01]}, "own_bonds_Å": {"C1–H2": 1.1, "C1–H3": 1.11, "C1–H4": 1.1, "C1–O5": 1.43, "O5–H6": 1.25}, "bader_charge_e": -0.55, "bader_charges_e": {"C1": 0.48, "H2": 0.01, "H3": -0.03, "H4": 0.02, "O5": -1.23, "H6": 0.2}, "work_function_eV": {"clean": 3.36, "with_it": 3.14}, "largest_move_of_a_slab_atom_Å": 0.15, "wavenumbers_cm-1": "1169i 88 98 128 210 233 374 839 995 1117 1135 1280 1405 1417 1438 2802 2956 3004", "structure_Å": "C1 0.00 0.00 2.82; H2 -0.58 0.91 3.03; H3 -0.71 -0.77 2.46; H4 0.48 -0.37 3.74; O5 1.00 0.27 1.84; H6 1.13 -0.67 1.03; Al(s) 0.71 1.07 0.12"}}, "notes": ["No barrier was sought between the gas and its adsorbed state."], "run_times": ["a search for a fragment's poses with the learned potential PET-MAD (90 atoms): 168 s on 16 vCPUs (AMD EPYC).", "a search for a step's saddles with the learned potential PET-MAD (90 atoms): 1,145 s on 16 vCPUs (AMD EPYC).", "rev-vdW-DF2 search for a saddle and its ends in our DFT code, with the learned potential PET-MAD choosing the steps, 2 runs (90 atoms): 511 to 621 s each on 16 vCPUs (AMD EPYC).", "rev-vdW-DF2 relaxation of a slab in our DFT code (84 atoms): 28 s on 16 vCPUs (AMD EPYC).", "rev-vdW-DF2 single point on a slab in our DFT code, with a search for lower electronic states, 3 runs (84 to 90 atoms): 19 to 292 s each on 16 vCPUs (AMD EPYC).", "r²SCAN+rVV10 single point on a slab in our DFT code, with a search for lower electronic states, 2 runs (84 to 90 atoms): 89 to 167 s each on 16 vCPUs (AMD EPYC).", "optB88-vdW single point on a slab in our DFT code, with a search for lower electronic states, 2 runs (84 to 90 atoms): 42 to 71 s each on 16 vCPUs (AMD EPYC).", "RPBE single point on a slab in our DFT code, with a search for lower electronic states, 2 runs (84 to 90 atoms): 21 to 41 s each on 16 vCPUs (AMD EPYC).", "searches for saddles and their ends with a learned potential, and not DFT (90 atoms): 22 s on one shared H100.", "rev-vdW-DF2 force constants of an adsorbate by finite differences in our DFT code (90 atoms): 608 s on 16 vCPUs (AMD EPYC)."]}